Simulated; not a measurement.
{"formula": "C20H12FeN8Pd", "space_group": "P-1", "property": "refractive index and optical absorption", "method": {"name": "r²SCAN+rVV10 by independent particles, moved to HSE06's gap, without excitons, local fields, phonons or spin–orbit coupling", "program": "dft"}, "notes": ["Local fields would lower the index and the absorption most for light polarised perpendicular to its layers. In our tests on four layered semiconductors, that index less the one within the layers was 0.2 to 0.6 too high, so a large birefringence may be half the real one, and a small one many times too small or of the wrong sign.", "The onsets share the error of HSE06's gap. In our tests on eight compounds of Cr, Fe, Co or Ni without moments, HSE06's gap was always wider than the measured one, by 0.5 to 2.3 eV, about as much as it lay above plain r²SCAN's.", "Coordinates of k are in the reciprocal axes of the conventional cell.", "The remaining notes are on the crystal's structure and ground state.", "The gap in r²SCAN+rVV10 is typically 20 to 30% too narrow, by our tests."], "caution": "Some of these results are doubtful; see the notes after them.", "structure": {"cell": {"a": 7.04, "b": 7.081, "c": 9.925, "alpha": 72.32, "beta": 74.01, "gamma": 89.84}, "sites": [["Fe", "1a", 0, 0, 0], ["Pd", "1e", 0.5, 0.5, 0], ["C", "2i", 0.0746, 0.6148, 0.7114], ["C", "2i", 0.0611, 0.2381, 0.4896], ["C", "2i", 0.086, 0.3198, 0.3375], ["C", "2i", 0.1284, 0.7802, 0.4085], ["C", "2i", 0.1398, 0.8604, 0.258], ["C", "2i", 0.2171, 0.172, 0.5513], ["C", "2i", 0.2635, 0.6322, 0.6097], ["C", "2i", 0.2926, 0.7155, 0.4601], ["C", "2i", 0.3072, 0.7011, 0.9725], ["C", "2i", 0.3213, 0.3073, 0.9737], ["N", "2i", 0.0172, 0.0917, 0.7893], ["N", "2i", 0.1892, 0.8155, 0.9712], ["N", "2i", 0.1995, 0.1064, 0.6927], ["N", "2i", 0.2049, 0.1936, 0.9716], ["H", "2i", 0.0568, 0.5495, 0.8285], ["H", "2i", 0.232, 0.3323, 0.2598], ["H", "2i", 0.2808, 0.8824, 0.1738], ["H", "2i", 0.3655, 0.1752, 0.4794], ["H", "2i", 0.3865, 0.5778, 0.6524], ["H", "2i", 0.4381, 0.7327, 0.3809]], "relaxed_in": "r²SCAN+rVV10", "starting_structure": "a measured one from the Crystallography Open Database"}, "values": {"refractive_index_at_long_wavelengths": 1.94, "electronic_permittivity": 3.81, "refractive_index_at_589_nm": 2.04, "refractive_index_at_589_nm_by_polarisation": {"at 11° from b": 1.79, "at 45° from a": 2.0, "at 38° from c": 2.33}, "birefringence_at_long_wavelengths": 0.426, "birefringence_at_589_nm": 0.544, "abbe_number": 11, "onset_of_direct_absorption_at_1_per_μm_eV": 2.96, "onset_above_band_gap_eV": 0.08, "onset_of_direct_absorption_at_10_per_μm_eV": 3.38, "direct_absorption_at_589_nm_per_μm": 0, "efficiency_of_an_ideal_solar_cell_0.5_μm_thick_by_direct_absorption_percent": 5.0}, "ground_state": {"method": "r²SCAN+rVV10", "program": "dft", "energy_above_hull_meV_per_atom": 264, "magnetic_order": "none"}, "notes_on_the_results": {"notes": ["The shift to HSE06's gap, of 1.18 eV, is probably set by d or f levels. It would then be false for the other transitions, and this spectrum far from the real one.", "Every transition is moved up by 1.18 eV, which makes the least direct gap 2.88 eV, as in HSE06. That is also its band gap.", "The transition across r²SCAN+rVV10's least direct gap, at the zone-boundary point k = (0.5, −0.5, 0), is forbidden or nearly so: its Kane energy 2|p|²/m is under 0.01 eV. The first transition at that point whose mean Kane energy is 1 eV or more lies 1.31 eV higher.", "Some polarisation reaches 1 per μm at 2.93 eV, and at 3.59 eV all of them do, a spread of 0.66 eV. The first polarisation lies at 34° from c and the last at 28° from a, 82° apart.", "Up to 10 eV, the mean ε₂, smoothed, has 6 peaks, of which the lowest in energy and the most prominent are 2.6 at 3.5 eV, 6.2 at 5.4 eV, 6.0 at 6.0 eV and 3.6 at 8.6 eV.", "The mean indices, the absorption, its onsets and the efficiency are from n and k averaged over the three principal polarisations, whose permittivities are the eigenvalues of the complex tensor. The electronic permittivity is the mean of those eigenvalues in the static limit, and so needn't be the mean index squared.", "Sunlight (AM1.5G) offers 2.6 mA/cm² above the band gap of 2.88 eV, of which a film 500 nm thick on a mirror, with no reflection at its front, absorbs 2.1. With only the radiative loss of a perfect absorber with that gap, a film's efficiency would be 5.0%.", "If this gap lies between the filled and the empty d levels of Fe, HSE06 may overstate it, since in pyrite it sets such levels over 1 eV farther apart than GW does (Zhang and Jiang, 2021, Front. Chem. 9, 747972). The onsets would then be too high, and the index too low."], "on_the_method": {"known_error": "In our test on pyrite, in which so large a shift was set by d levels, this method put the edge of absorption over 1 eV too high."}}, "run_times": {"this_property": ["HSE06 single point with band energies (42 atoms, 30 k-points, bands at 6 k-points): 73 s on 32 vCPUs (Intel Xeon).", "r²SCAN+rVV10 single point with independent-particle optics, 2 runs (42 atoms, 48 k-points): 34 s (1 k-point for the optics, 66 empty bands) and 4.6 min (117 empty bands) on 16 vCPUs (AMD EPYC).", "Together these used 2.0 vCPU-hours."]}}